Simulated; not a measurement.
{"formula": "BaPbO3", "space_group": "Pm-3m", "property": "relaxed structure and formation energy", "method": {"name": "r²SCAN", "program": "dft", "known_error": "On oxides and halides in our tests, it missed measured formation enthalpies by 0.07 eV per atom and volumes by 1% on average. Its competing phases and elements may have used one too. Put on one zero, their energies agreed within 0.13 meV per atom in nine of ten, but about one magnetic run in fifty ended in another state."}, "notes": ["A learned potential took the relaxation's first steps, and DFT finished it. No distortion of lower symmetry was looked for, except any that an order of spins or orbitals brings, so the crystal may be unstable against one.", "The values with spin–orbit coupling rest on a further run, with no atom moved. All the others leave it out. In our tests on four compounds of Pb, formation energies lay 0.12 eV per atom below measured enthalpies on average without the coupling, and 0.03 below with it.", "The hull is built from a list of measured and predicted phases of these elements, in the same method. Most of those were relaxed by a learned potential and then loosely by DFT, which in a few left the potential's cell as it was.", "Without spin–orbit coupling, which lowers free atoms of Tl, Pb, Bi and Po, the cohesive energy is too high.", "The formation energy is relative to bcc Ba, fcc Pb and O₂ molecules."], "structure": {"cell": {"a": 4.292}, "sites": [["Ba", "1a", 0, 0, 0], ["Pb", "1b", 0.5, 0.5, 0.5], ["O", "3c", 0, 0.5, 0.5]], "relaxed_in": "r²SCAN", "before_relaxation": {"source": "a calculated one from the Materials Project", "space_group": "Pm-3m", "cell": {"a": 4.362}, "sites": [["Ba", "1a", 0, 0, 0], ["Pb", "1b", 0.5, 0.5, 0.5], ["O", "3c", 0, 0.5, 0.5]]}}, "values": {"formation_energy_eV_per_atom": -1.896, "energy_above_hull_meV_per_atom": 19, "cohesive_energy_eV_per_atom": 4.57, "band_gap_eV": 0.0, "states_at_fermi_level_per_eV_per_atom": null, "unenhanced_sommerfeld_coefficient_mJ_per_K2_per_mol_of_atoms": null, "density_g_per_cm3": 8.24, "volume_Å3_per_atom": 15.81, "magnetic_order": "none", "formation_energy_with_spin_orbit_eV_per_atom": -1.846, "band_gap_with_spin_orbit_eV": 0.0, "states_at_fermi_level_with_spin_orbit_per_eV_per_atom": null, "dimensions_of_bonding": 3, "is_polar": false, "nearest_neighbours_Å": {"Pb–O": 2.15, "Ba–O": 3.03}, "neighbours": {"Ba": "12 O at 3.03 Å [BaO₁₂ cuboctahedron]", "Pb": "6 O at 2.15 Å [PbO₆ octahedron]", "O": "2 Pb at 2.15 Å (180° apart) and 4 Ba at 3.03 Å"}, "shortest_distances_of_other_pairs_Å": {"Ba–Pb": 3.72}, "lowest_mixture_of_other_formulas": [{"formula": "Ba2Pb3O8", "space_group": "C2/m", "share_of_atoms": 0.52, "formation_energy_eV_per_atom": -1.693, "structure_is_from": "Alexandria"}, {"formula": "Ba3Pb2O7", "space_group": "Cmcm", "share_of_atoms": 0.48, "formation_energy_eV_per_atom": -2.093, "structure_is_by_analogy": true}], "energy_above_that_mixture_meV_per_atom": -11}, "measured": ["Measured: density 8.3 g/cm³ (perovskite).", "Measured on BaPbO3 (C2/m): volume 15.47 Å³/atom (diffraction)."], "notes_on_the_results": {"notes": ["Through its 12 O, Ba shares faces with 6 Ba and 8 Pb, and corners with 12 Ba. Through its 6 O, Pb shares faces with 8 Ba, and corners with 6 Pb (Pb–O–Pb 180°).", "The crystal lies 19 meV per atom above another structure of this formula, a measured one (COD 1528128) in space group Imma. That structure has a formation energy of −1.915 eV per atom and 15.8 Å³ per atom, and is listed with 10 atoms in its primitive cell. On its own mesh of k-points, that structure's gap is 0.3 eV in r²SCAN (a full calculation, which looks between those k-points, may find it up to 1 eV narrower, or closed).", "No moments survive from a start with parallel spins.", "Its electrons could fill whole bands, but these overlap the next by at least 0.71 eV.", "No value is given for the states at the Fermi level or the Sommerfeld coefficient, since the states vary too steeply with energy there for an average to describe them."]}, "run_times": {"relaxation_and_ground_state": ["The learned potential PET-MAD, first guess at the structure, which DFT may not use (5 atoms): 17 s on 4 vCPUs (Intel Xeon).", "r²SCAN single point, 4 runs (5 atoms): from 4 s (256 k-points, light settings) to 7 s (1,024 k-points) on 4 vCPUs (AMD EPYC), summing to 22 s.", "r²SCAN relaxation (5 atoms, 500 k-points, 5 steps): 10 s on 4 vCPUs (AMD EPYC).", "r²SCAN single point with band energies (5 atoms, 9×9×9 k-mesh, bands at 118 k-points): 11 s on 4 vCPUs (AMD EPYC).", "r²SCAN single point with density of states (5 atoms, 256 k-points, 2,048-point k-mesh for the density of states): 7 s on 4 vCPUs (AMD EPYC).", "r²SCAN+SOC single point with density of states (5 atoms, 256 k-points, 2,048-point k-mesh for the density of states): 9 s on 16 vCPUs (AMD EPYC).", "Together these used 6.9 vCPU-minutes."]}}